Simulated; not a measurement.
{"formula": "Mn2WO5", "space_group": "C2/c", "property": "infrared spectrum", "method": {"name": "r²SCAN+U (U = 1.7 eV on Mn and 3 eV on W), from the harmonic vibrations at Γ and the Born charges, with those charges from Berry phases, and with the electronic permittivity in HSE06", "program": "dft", "known_error": "In our tests of r²SCAN on 200 measured infrared and Raman lines of 41 crystals, half of the frequencies were within 1.6% and nine in ten within 7%, soft ones worst, but no intensity was compared with a measurement; none of those tests was on a magnet."}, "notes": ["In our tests HSE06's electronic permittivity was 5% below the measured one in MnO, and 7 to 25% below PBEsol+U's in four oxides.", "By symmetry, the optical modes are 10Ag + 11Bg, seen in Raman spectra alone; and 12Au + 12Bu, seen in infrared spectra alone.", "Only a few kinds of bond are examined in naming a mode's motion, so it may also stretch others.", "The lines are at their harmonic, transverse frequencies, and a negative one is imaginary. Stability away from Γ wasn't calculated. Intensities are areas, averaged over directions and for a mole of the formula as it's written. A relative one has the largest as 100, and is null where symmetry forbids the line. Brackets give the direction of the field that is absorbed. Only the main shares of the kinetic energy are given.", "The values leave out spin–orbit coupling.", "The remaining notes are on the crystal's structure and ground state.", "In our tests on oxides of divalent Mn or Ni, the gap in r²SCAN with a U was mostly too narrow, by up to 1.8 eV.", "r²SCAN+U can choose the wrong magnetic order, or give one to a crystal that really has none."], "caution": "Some of these results are doubtful; see the notes after them.", "values": {"infrared_active_lines": 24, "strongest_line_cm-1": null, "as_calculated_for_the_unstable_structure": {"strongest_line_cm-1": 565, "its_intensity_km_per_mol": 1808, "total_intensity_km_per_mol": 9742, "highest_polar_longitudinal_frequency_cm-1": 775, "lines": [{"frequency_cm-1": -108, "symmetry": "Bu (⊥ b)", "relative_intensity": 63, "raman_active": false, "kinetic_energy": "W 53%, O 38%"}, {"frequency_cm-1": 83, "symmetry": "Ag", "relative_intensity": null, "raman_active": true, "kinetic_energy": "Mn 79%, O 21%"}, {"frequency_cm-1": 93, "symmetry": "Au (∥ b)", "relative_intensity": 7, "raman_active": false, "kinetic_energy": "W 61%, O 22%, Mn 17%"}, {"frequency_cm-1": 115, "symmetry": "Bu (⊥ b)", "relative_intensity": 9, "raman_active": false, "kinetic_energy": "Mn 43%, O 31%, W 27%"}, {"frequency_cm-1": 119, "symmetry": "Bg", "relative_intensity": null, "raman_active": true, "kinetic_energy": "Mn 69%, O 31%"}, {"frequency_cm-1": 126, "symmetry": "Au (∥ b)", "relative_intensity": 0, "raman_active": false, "kinetic_energy": "Mn 69%, O 26%"}, {"frequency_cm-1": 142, "symmetry": "Bg", "relative_intensity": null, "raman_active": true, "kinetic_energy": "O 66%, Mn 34%"}, {"frequency_cm-1": 154, "symmetry": "Ag", "relative_intensity": null, "raman_active": true, "kinetic_energy": "Mn 91%"}, {"frequency_cm-1": 155, "symmetry": "Au (∥ b)", "relative_intensity": 19, "raman_active": false, "kinetic_energy": "Mn 61%, O 36%"}, {"frequency_cm-1": 157, "symmetry": "Bu (⊥ b)", "relative_intensity": 31, "raman_active": false, "kinetic_energy": "Mn 54%, O 41%"}, {"frequency_cm-1": 169, "symmetry": "Bu (⊥ b)", "relative_intensity": 20, "raman_active": false, "kinetic_energy": "O 40%, Mn 36%, W 25%"}, {"frequency_cm-1": 194, "symmetry": "Au (∥ b)", "relative_intensity": 14, "raman_active": false, "kinetic_energy": "O 50%, W 31%, Mn 19%"}, {"frequency_cm-1": 196, "symmetry": "Bu (⊥ b)", "relative_intensity": 2, "raman_active": false, "kinetic_energy": "W 37%, Mn 33%, O 30%"}, {"frequency_cm-1": 207, "symmetry": "Ag", "relative_intensity": null, "raman_active": true, "kinetic_energy": "Mn 83%, O 17%"}, {"frequency_cm-1": 210, "symmetry": "Bg", "relative_intensity": null, "raman_active": true, "kinetic_energy": "Mn 93%"}, {"frequency_cm-1": 219, "symmetry": "Au (∥ b)", "relative_intensity": 9, "raman_active": false, "kinetic_energy": "W 55%, O 38%"}, {"frequency_cm-1": 233, "symmetry": "Bg", "relative_intensity": null, "raman_active": true, "kinetic_energy": "Mn 74%, O 26%"}, {"frequency_cm-1": 251, "symmetry": "Bu (⊥ b)", "relative_intensity": 5, "raman_active": false, "kinetic_energy": "O 46%, Mn 39%, W 15%"}, {"frequency_cm-1": 256, "symmetry": "Au (∥ b)", "relative_intensity": 0, "raman_active": false, "kinetic_energy": "Mn 48%, O 30%, W 22%"}, {"frequency_cm-1": 268, "symmetry": "Bg", "relative_intensity": null, "raman_active": true, "kinetic_energy": "O 82%, Mn 18%"}, {"frequency_cm-1": 274, "symmetry": "Ag", "relative_intensity": null, "raman_active": true, "kinetic_energy": "O 95%"}, {"frequency_cm-1": 289, "symmetry": "Bu (⊥ b)", "relative_intensity": 9, "raman_active": false, "kinetic_energy": "O 85%"}, {"frequency_cm-1": 300, "symmetry": "Au (∥ b)", "relative_intensity": 9, "raman_active": false, "kinetic_energy": "O 35%, Mn 33%, W 33%"}, {"frequency_cm-1": 306, "symmetry": "Ag", "relative_intensity": null, "raman_active": true, "kinetic_energy": "O 68%, Mn 32%"}, {"frequency_cm-1": 329, "symmetry": "Ag", "relative_intensity": null, "raman_active": true, "kinetic_energy": "O 96%"}, {"frequency_cm-1": 345, "symmetry": "Bu (⊥ b)", "relative_intensity": 19, "raman_active": false, "kinetic_energy": "O 71%, W 23%"}, {"frequency_cm-1": 352, "symmetry": "Bg", "relative_intensity": null, "raman_active": true, "kinetic_energy": "O 94%"}, {"frequency_cm-1": 357, "symmetry": "Au (∥ b)", "relative_intensity": 24, "raman_active": false, "kinetic_energy": "O 91%"}, {"frequency_cm-1": 378, "symmetry": "Au (∥ b)", "relative_intensity": 28, "raman_active": false, "kinetic_energy": "O 77%, W 19%"}, {"frequency_cm-1": 417, "symmetry": "Bu (⊥ b)", "relative_intensity": 43, "raman_active": false, "kinetic_energy": "O 87%"}, {"frequency_cm-1": 427, "symmetry": "Bg", "relative_intensity": null, "raman_active": true, "kinetic_energy": "O 98%"}, {"frequency_cm-1": 452, "symmetry": "Au (∥ b)", "relative_intensity": 14, "raman_active": false, "kinetic_energy": "O 90%"}, {"frequency_cm-1": 463, "symmetry": "Ag", "relative_intensity": null, "raman_active": true, "kinetic_energy": "O 99%"}, {"frequency_cm-1": 492, "symmetry": "Ag", "relative_intensity": null, "raman_active": true, "kinetic_energy": "O 95%"}, {"frequency_cm-1": 520, "symmetry": "Bg", "relative_intensity": null, "raman_active": true, "kinetic_energy": "O 98%"}, {"frequency_cm-1": 538, "symmetry": "Bu (⊥ b)", "relative_intensity": 56, "raman_active": false, "kinetic_energy": "O 97%", "motion": "stretches W–O"}, {"frequency_cm-1": 565, "symmetry": "Bu (⊥ b)", "relative_intensity": 100, "raman_active": false, "kinetic_energy": "O 95%", "motion": "stretches W–O"}, {"frequency_cm-1": 586, "symmetry": "Au (∥ b)", "relative_intensity": 29, "raman_active": false, "kinetic_energy": "O 93%", "motion": "stretches W–O"}, {"frequency_cm-1": 622, "symmetry": "Bu (⊥ b)", "relative_intensity": 3, "raman_active": false, "kinetic_energy": "O 97%", "motion": "stretches W–O"}, {"frequency_cm-1": 634, "symmetry": "Bg", "relative_intensity": null, "raman_active": true, "kinetic_energy": "O 99%", "motion": "stretches W–O"}, {"frequency_cm-1": 637, "symmetry": "Ag", "relative_intensity": null, "raman_active": true, "kinetic_energy": "O 100%", "motion": "stretches W–O"}, {"frequency_cm-1": 642, "symmetry": "Bg", "relative_intensity": null, "raman_active": true, "kinetic_energy": "O 99%", "motion": "stretches W–O"}, {"frequency_cm-1": 657, "symmetry": "Au (∥ b)", "relative_intensity": 23, "raman_active": false, "kinetic_energy": "O 93%", "motion": "stretches W–O"}, {"frequency_cm-1": 793, "symmetry": "Ag", "relative_intensity": null, "raman_active": true, "kinetic_energy": "O 100%", "motion": "stretches W–O"}, {"frequency_cm-1": 839, "symmetry": "Bg", "relative_intensity": null, "raman_active": true, "kinetic_energy": "O 100%", "motion": "stretches W–O"}]}}, "structure": {"cell": {"a": 10.829, "b": 5.187, "c": 7.274, "beta": 111.72}, "sites": [["Mn", "8f", 0.1435, 0.4982, 0.2555], ["W", "4a", 0, 0, 0], ["O", "4e", 0, 0.8436, 0.25], ["O", "8f", 0.0801, 0.3092, 0.4614], ["O", "8f", 0.1698, 0.1469, 0.1366]], "relaxed_in": "r²SCAN+U (U = 1.7 eV on Mn and 3 eV on W)", "starting_structure": "a calculated one from the Alexandria database"}, "ground_state": {"method": "r²SCAN+U", "program": "dft", "energy_above_hull_meV_per_atom": 50, "magnetic_order": "antiferromagnetic"}, "notes_on_the_results": {"notes": ["No line or strength counts as a value, since the structure is unstable.", "The Born charges, as means over directions and each element's atoms, are 2.57 for Mn, 7.91 for W and −2.61 for O. A line's dipole needn't follow from the mean Born charges, since their principal values run from −5.43 to −1.14 for O.", "An imaginary frequency means that in r²SCAN+U the crystal would distort along that vibration. Moving the atoms along the vibration at 108i cm⁻¹ would lower the space group to Cc."]}, "run_times": {"this_property": ["r²SCAN+U finite-difference Γ-point phonons with their ground state (16 atoms, 72 k-points, spin-polarised): 7.0 min on 16 vCPUs (Intel Xeon).", "r²SCAN+U single point with Berry-phase polarisation, 25 runs (16 atoms, 144 k-points, spin-polarised): 18 to 42 s each on 16 vCPUs (Intel Xeon), summing to 12 min.", "HSE06 single point (16 atoms, 30 k-points, spin-polarised): 26 s on 16 vCPUs (AMD EPYC).", "HSE06 DFPT permittivity and Born charges with their ground state (16 atoms, 30 k-points, further k-points of its own for the field's response, spin-polarised): 7.9 min on 32 vCPUs (Intel Xeon).", "Together these used 9.5 vCPU-hours."]}}